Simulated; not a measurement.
{"formula": "LiBr", "space_group": "P6_3mc", "property": "elastic stiffness", "method": {"name": "r²SCAN, from the stresses under strains of about 1% with the atoms relaxed, at 0 K", "program": "dft", "known_error": "In our tests of r²SCAN on semiconductors and insulators without moments, the bulk modulus was typically 6% from the measured one (167 crystals), and the shear modulus 4%, mostly too high (57)."}, "notes": ["The constants are the independent ones, in Voigt's notation, with x along a and y in the plane of a and b.", "The first three moduli are a polycrystal's, as Hill's means of Reuss's and Voigt's bounds, and they give the sound speeds and the Debye temperature. The hydrostatic bulk modulus is a single crystal's, in the limit of zero pressure. The minimum conductivity is Cahill's estimate of what vibrations alone would carry in the same solid fully disordered, at high temperature, and isn't the crystal's.", "An elastically stable crystal can still have unstable vibrations.", "The remaining notes are on the crystal's structure and ground state.", "The gap of a halide in r²SCAN is typically 25 to 35% too narrow, by our tests."], "values": {"bulk_modulus_GPa": 21.0, "shear_modulus_GPa": 7.2, "young_modulus_GPa": 19.5, "poisson_ratio": 0.35, "elastically_stable": true, "elastic_constants_GPa": {"C11": 30.9, "C12": 17.1, "C13": 15.2, "C33": 32.5, "C44": 6.9}, "density_g_per_cm3": 2.88, "hydrostatic_bulk_modulus_GPa": 21.0, "bulk_modulus_bounds_GPa": [21.0, 21.0], "shear_modulus_bounds_GPa": [7.2, 7.3], "universal_anisotropy_index": 0.03, "bulk_over_shear_modulus": 2.9, "young_moduli_along_x_y_z_GPa": [19.6, 19.6, 22.9], "linear_compressibilities_along_x_y_z_per_TPa": [15.8, 15.8, 16.0], "longitudinal_sound_speed_km_per_s": 3.26, "transverse_sound_speed_km_per_s": 1.59, "mean_sound_speed_km_per_s": 1.78, "debye_temperature_K": 181, "minimum_lattice_thermal_conductivity_W_per_m_K": 0.42}, "measured": ["Measured on LiBr (rock salt, Fm-3m): Debye temperature 247.8 K (300 K, from elastic constants, Hill average of room-temperature elastic constants).", "Measured on LiBr (Fm-3m): Debye temperature 340 K.", "Measured on LiBr (Fm-3m): Poisson's ratio 0.256 (298 K, isotropic value quoted from compiled elastic data).", "Measured on LiBr (rock salt, Fm-3m): Poisson's ratio 0.259 (300 K, Hill average of single-crystal elastic constants, ultrasonic pulse).", "Measured on LiBr (NaCl structure, Fm-3m): Young's modulus 37.67 GPa (polycrystal, 298 K, Voigt-Reuss-Hill average of single-crystal constants, from single-crystal elastic constants).", "Measured on LiBr (NaCl structure, Fm-3m): bulk modulus 23.8 GPa (298 K, adiabatic).", "Measured on LiBr (Fm-3m): bulk modulus 24.3 GPa (piston volume).", "Measured on LiBr (Fm-3m): bulk modulus 26.3 GPa (4.2 K).", "Measured on LiBr (phase not stated): density 3.464 g/cm³ (298 K, cubic).", "Measured on LiBr (rock salt, Fm-3m): density 3.468 g/cm³ (300 K, X-ray density).", "Measured on LiBr (Fm-3m): longitudinal speed of sound 3.62 km/s (at 298 K).", "Measured on LiBr (rock salt, Fm-3m): longitudinal speed of sound 3.613 km/s (300 K, Hill average of single-crystal elastic constants, ultrasonic pulse).", "Measured on LiBr (rock salt, Fm-3m): longitudinal speed of sound 3.624 km/s (295 K, Hill average of single-crystal elastic constants, ultrasonic pulse).", "Measured on LiBr (rock salt, Fm-3m): shear modulus 14.7 GPa (300 K, Hill average of single-crystal elastic constants, ultrasonic pulse).", "Measured on LiBr (NaCl structure, Fm-3m): shear modulus 15.02 GPa (polycrystal, 298 K, Voigt-Reuss-Hill average of single-crystal constants, from single-crystal elastic constants).", "Measured on LiBr (rock salt, Fm-3m): transverse speed of sound 2.083 km/s (295 K, Hill average of single-crystal elastic constants, ultrasonic pulse).", "Measured on LiBr (NaCl structure, Fm-3m): transverse speed of sound 2.072 km/s (polycrystal, derived from elastic constants and density, VRH average)."], "structure": {"cell": {"a": 4.157, "c": 6.688}, "sites": [["Li", "2b", "1/3", "2/3", 0], ["Br", "2b", "1/3", "2/3", 0.3794]], "relaxed_in": "r²SCAN", "starting_structure": "a calculated one from the Materials Cloud three-dimensional crystals database, as copied in the data set Massive Atomic Diversity"}, "ground_state": {"method": "r²SCAN", "program": "dft", "energy_above_hull_meV_per_atom": 0, "magnetic_order": "none"}, "run_times": {"this_property": ["r²SCAN relaxation in a fixed cell for the elastic constants, 4 runs (4 atoms, 245 k-points, 3 steps): 4 to 15 s each on 4 vCPUs, summing to 35 s."]}}